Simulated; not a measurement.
{"material": "I-4 Ni₃P(110) on P6/mmm YSi₂(10-10)", "family": "joints between two conductors", "design": {"substrate": "YSi2 P6/mmm", "film": "Ni3P", "fit": 1}, "method": "One abrupt interface between two stoichiometric slabs in vacuum, at 0 K, with the film strained to the substrate. Indices are on the axes of each space group's standard setting. Each crystal was relaxed beforehand in r²SCAN+rVV10 in VASP. The learned potential PET-MAD ranked its faces and endings, and with D3 chose the arrangement, and but for magnetic metals and some other magnets set the film's thinning and inner displacements and each slab's far face, which DFT holds as they are. r²SCAN+rVV10 in our DFT code (PAW, 480 eV, dipole correction) relaxed up to 6 Å on each side of the interface, and the same atoms of each slab alone, for up to three pairs of endings. The values are those of the pair with the highest work of separation less the cost of its two cuts, which is the potential's less what the bare slabs gain in DFT.", "check_against_measurements": {"summary": "The works were compared with published values for 30 pairs. The 6 pairs of solid elements, whose values rest on estimated surface energies, were 0.27 J/m² off (root mean square), but the 24 of a metal on a carbide, nitride or boride, mostly measured as liquid drops and then raised by 28% (the median by which the solid metals' calculated surface energies exceed their liquids' measured surface tensions), were 1.3 J/m² too high on average, and their differences hardly beat predicting none (1.15 against 1.26 J/m²). The work functions of 41 faces, nearly all of elements, were 0.31 eV off, and 0.11 eV too low on average. Works between other compounds, and the distance, are unchecked. About a fifth of the library was added after this comparison: most of its magnets, ordered alloys and semimetals, every crystal of over 24 atoms, and those with Pr, Nd or a noble gas.", "properties": {"work of separation": {"bar": "missed, with an error in a change of 1.18 J/m², against a bar of 0.45 and 1.44 for predicting no change", "least_change_taken_as_resolved": "1.45 J/m²"}, "contact potential": {"bar": "missed, with an error in a change of 0.41 eV, against a bar of 0.30 and 0.82 for predicting no change", "least_change_taken_as_resolved": "0.45 eV"}}}, "warnings": ["Nothing tests how far the two crystals would react in time, or whether this interface could be grown. Other faces, endings or oxygen contents can give very different values."], "caution": "Some of these results are doubtful; see the notes after them.", "substrate": {"formula": "YSi2", "space_group": "P6/mmm", "lattice_lengths_A": [4.067, 4.067, 3.975], "face": "(10-10)", "cells_in_the_ending": 1, "outer_planes_before_relaxing": "Si, Y at 1.2 Å, Si at 2.3 Å", "on_the_relaxed_bare_face": "each element's outermost atom lies at a depth of 0.0 Å for Si and 1.1 Å for Y", "bare_work_function_eV": 4.57}, "film": {"formula": "Ni3P", "space_group": "I-4", "lattice_lengths_A": [8.844, 8.844, 4.317], "face": "(110)", "cells_in_the_ending": 1, "outer_planes_before_relaxing": "Ni₂, NiP at 0.4 Å, P at 1.0 Å, Ni at 1.3 Å", "on_the_relaxed_bare_face": "each element's outermost atom lies at a depth of 0.0 Å for Ni and 0.1 Å for P", "note": "The lattice lengths are the unstrained crystal's, and the bare levels the strained film's.", "bare_work_function_eV": 4.89}, "fit": "3 cells of Ni₃P(110) on 5 of YSi₂(10-10), with [1-1-3] along [1-21-6], in 80.8 Å² and 156 atoms; the film is strained by +1.0% and −1.2% in the plane and +0.4% along its normal", "values": {"work_of_separation_J_per_m2": 2.82, "shortest_distance_across_A": 2.2, "contact_potential_eV": 0.32}, "standard_errors": {}, "definitions": {"work_of_separation_J_per_m2": "The energy to part the interface into two relaxed slabs, with the film still strained.", "shortest_distance_across_A": "The shortest distance between an atom of the substrate and one of the film.", "contact_potential_eV": "The film's work function less the substrate's, on the bare faces that join."}, "search": ["the learned potential PET-MAD, with D3's dispersion, relaxed 32 placings, and has a work of separation of 2.97 J/m² for this one", "YSi₂ ends, before relaxing and in one cell of its face, in Si, Y at 1.2 Å, Si at 2.3 Å", "Ni₃P ends, before relaxing and in one cell of its face, in Ni₂, NiP at 0.4 Å, P at 1.0 Å, Ni at 1.3 Å"], "other_endings": [], "bonding": "shortest distance across 2.20 Å (Ni–Si, the film's atom first); contacts within 1.17 times their covalent radii and 0.7 Å of both atoms' shortest: Ni–Si 24.7 per nm² at 2.20–2.54 Å, P–Si 2.5 per nm² at 2.46–2.52 Å, Ni–Y 6.2 per nm² at 2.79–3.04 Å, P–Y 1.2 per nm² at 3.09 Å", "structure": {"cell_A": [[-7.951, 4.067, 0.0], [-3.975, -8.133, 0.0], [0.0, 0.0, 38.4]], "symbols": "Si Y Si Si Y Si Si Y Si Si Y Si Si Y Si Si Y Si Si Y Si Si Y Si Si Y Si Si Y Si Si Y Si Si Y Si Si Y Si Si Y Si Si Y Si Si Y Si Si Y Si Si Y Si Si Y Si Si Y Si Ni Ni P Ni P Ni Ni Ni Ni Ni Ni P Ni P Ni Ni Ni Ni P Ni P Ni Ni Ni Ni Ni Ni P Ni P Ni Ni Ni Ni P Ni P Ni Ni Ni Ni Ni Ni P Ni P Ni Ni Ni Ni P Ni P Ni Ni Ni Ni Ni Ni P Ni P Ni Ni Ni Ni P Ni P Ni Ni Ni Ni Ni Ni P Ni P Ni Ni Ni Ni P Ni P Ni Ni Ni Ni Ni Ni P Ni P Ni Ni", "substrate_atoms": 60, "positions_from_the_learned_potential_A": [[-5.96, -0.0, 6.63], [-7.95, -2.03, 7.71], [-5.96, -4.07, 8.91], [-5.96, -2.04, 10.11], [-7.95, -4.07, 11.31], [-5.96, -2.03, 12.42], [-5.96, -0.0, 13.6], [-7.92, -2.02, 14.67], [-6.03, -3.99, 15.92], [-6.01, -2.01, 17.22], [-7.97, -4.04, 18.29], [-5.77, -2.13, 19.73], [-9.94, -4.07, 6.63], [-7.95, 2.03, 7.71], [-5.96, -0.0, 8.91], [-5.96, 2.03, 10.11], [-7.95, -0.0, 11.31], [-5.96, 2.03, 12.42], [-9.94, -4.07, 13.6], [-7.92, 2.04, 14.73], [-5.93, 0.05, 15.95], [-5.93, 2.14, 17.12], [-7.87, -0.0, 18.19], [-6.25, 2.19, 19.62], [-1.99, -0.0, 6.63], [-3.97, -2.03, 7.71], [-9.94, -0.0, 8.91], [-1.99, -2.04, 10.11], [-3.98, -4.07, 11.31], [-1.99, -2.03, 12.42], [-1.99, -0.0, 13.6], [-4.0, -2.06, 14.72], [-9.89, -0.44, 16.07], [-1.95, -2.2, 16.93], [-3.99, -3.95, 17.97], [-1.69, -2.04, 19.28], [-5.96, -4.07, 6.63], [-7.95, -6.1, 7.71], [-1.99, -0.0, 8.91], [-5.96, -6.1, 10.11], [-3.98, -0.0, 11.31], [-5.96, -6.1, 12.42], [-5.96, -4.07, 13.6], [-7.98, -6.06, 14.72], [-2.09, -0.05, 15.9], [-6.01, -6.07, 16.98], [-3.99, -0.04, 18.24], [-6.07, -6.05, 19.32], [-9.94, -0.0, 6.63], [-3.97, -6.1, 7.71], [-9.94, -4.07, 8.91], [-9.94, -2.04, 10.11], [-0.0, -0.0, 11.31], [-9.94, -2.03, 12.42], [-9.94, -0.0, 13.6], [-4.01, -6.1, 14.7], [-9.91, -3.75, 16.03], [-9.97, -2.0, 18.24], [-0.09, -0.03, 17.97], [-3.72, -6.09, 19.94], [-6.22, -5.66, 31.77], [-3.63, -5.8, 31.74], [-4.95, -7.48, 31.6], [-9.7, 0.02, 31.5], [-2.94, -2.19, 31.19], [-4.31, -3.85, 30.69], [-6.77, -4.59, 29.7], [-4.91, -6.2, 29.64], [-10.59, -1.35, 29.35], [-2.12, -2.98, 29.22], [-4.62, -3.89, 28.31], [-1.48, 0.7, 27.98], [-6.51, -5.54, 27.4], [-3.33, -2.35, 27.46], [-4.1, -5.91, 27.07], [-2.09, -4.21, 27.03], [-1.44, 0.52, 25.74], [-4.16, -3.64, 25.72], [-5.51, -5.35, 25.36], [-2.44, -1.86, 25.33], [-2.16, -4.03, 24.76], [-3.56, -5.77, 24.5], [-6.11, -6.64, 23.61], [-5.61, -4.11, 23.52], [-3.4, -3.28, 23.13], [-9.46, -0.92, 22.91], [-4.07, -5.89, 22.2], [-6.24, -5.38, 21.88], [-1.99, -0.03, 20.42], [-2.83, -4.26, 21.29], [-5.0, -4.24, 20.52], [-3.49, -2.26, 20.54], [-7.55, -1.59, 31.77], [-4.95, -1.73, 31.74], [-6.27, -3.41, 31.6], [-3.07, 0.02, 31.5], [-4.26, 1.87, 31.19], [-5.64, 0.22, 30.69], [-8.1, -0.53, 29.7], [-6.23, -2.13, 29.64], [-3.97, -1.35, 29.35], [-3.44, 1.09, 29.22], [-5.94, 0.17, 28.31], [-6.78, -3.37, 27.98], [-7.84, -1.48, 27.4], [-4.66, 1.71, 27.46], [-5.43, -1.84, 27.07], [-3.41, -0.14, 27.03], [-6.77, -3.51, 25.72], [-5.48, 0.4, 25.7], [-6.83, -1.29, 25.3], [-7.77, -5.93, 25.35], [-3.46, 0.02, 24.74], [-4.87, -1.67, 24.42], [-7.49, -2.53, 23.53], [-6.91, -0.07, 23.44], [-4.69, 0.72, 23.09], [-2.72, -0.92, 22.82], [-5.43, -1.84, 22.08], [-7.56, -1.22, 21.69], [-7.24, -3.4, 21.1], [-4.06, -0.24, 21.27], [-6.12, 0.1, 20.56], [-4.01, 1.93, 20.61], [-0.92, -1.59, 31.77], [-6.28, 2.34, 31.74], [-7.6, 0.65, 31.6], [-8.37, -4.04, 31.5], [-9.56, -2.19, 31.19], [-10.94, -3.85, 30.69], [-1.47, -0.53, 29.7], [-7.56, 1.93, 29.64], [-9.27, -5.42, 29.35], [-8.75, -2.98, 29.22], [-11.24, -3.89, 28.31], [-8.11, 0.7, 27.98], [-1.21, -1.48, 27.4], [-9.96, -2.35, 27.46], [-6.75, 2.22, 27.07], [-8.71, -4.21, 27.03], [-8.07, 0.53, 25.72], [-10.77, -3.67, 25.72], [-8.15, 2.76, 25.33], [-9.08, -1.87, 25.34], [-8.8, -4.03, 24.74], [-6.22, 2.37, 24.41], [-8.77, 1.5, 23.56], [-0.25, -0.07, 23.5], [-9.99, -3.31, 23.06], [-8.13, -5.04, 22.91], [-6.6, 2.13, 22.01], [-0.79, -1.33, 21.79], [-8.73, 0.61, 20.99], [-9.23, -4.27, 21.19], [-11.35, -3.97, 20.88], [-9.39, -2.05, 20.62]], "relaxed_positions_A": [[-5.96, -0.0, 6.63], [-7.95, -2.03, 7.71], [-5.96, -4.07, 8.91], [-5.96, -2.04, 10.11], [-7.95, -4.07, 11.31], [-5.96, -2.03, 12.42], [-5.96, 0.0, 13.6], [-7.91, -2.01, 14.69], [-6.0, -3.95, 15.91], [-6.02, -1.96, 17.22], [-7.94, -4.03, 18.24], [-5.77, -2.12, 19.7], [-9.94, -4.07, 6.63], [-7.95, 2.03, 7.71], [-5.96, -0.0, 8.91], [-5.96, 2.03, 10.11], [-7.95, -0.0, 11.31], [-5.96, 2.03, 12.42], [-9.94, -4.07, 13.6], [-7.92, 2.02, 14.73], [-5.93, 0.05, 15.94], [-5.95, 2.13, 17.13], [-7.89, 0.03, 18.18], [-6.28, 2.2, 19.63], [-1.99, -0.0, 6.63], [-3.97, -2.03, 7.71], [-9.94, -0.0, 8.91], [-1.99, -2.04, 10.11], [-3.98, -4.07, 11.31], [-1.99, -2.03, 12.42], [-1.99, 0.0, 13.6], [-4.0, -2.04, 14.7], [-9.9, -0.39, 16.04], [-1.96, -2.18, 16.94], [-4.01, -3.96, 17.94], [-1.71, -2.04, 19.29], [-5.96, -4.07, 6.63], [-7.95, -6.1, 7.71], [-1.99, -0.0, 8.91], [-5.96, -6.1, 10.11], [-3.98, -0.0, 11.31], [-5.96, -6.1, 12.42], [-5.96, -4.07, 13.6], [-7.96, -6.06, 14.71], [-2.07, -0.05, 15.88], [-5.99, -6.07, 16.94], [-3.97, -0.01, 18.21], [-6.07, -6.04, 19.3], [-9.94, -0.0, 6.63], [-3.97, -6.1, 7.71], [-9.94, -4.07, 8.91], [-9.94, -2.04, 10.11], [-0.0, -0.0, 11.31], [-9.94, -2.03, 12.42], [-9.94, 0.0, 13.6], [-4.02, -6.11, 14.68], [-9.91, -3.81, 16.0], [-9.97, -1.98, 18.26], [-0.1, -0.01, 17.94], [-3.73, -6.08, 19.94], [-6.23, -5.65, 31.79], [-3.63, -5.79, 31.76], [-4.95, -7.47, 31.62], [-9.7, 0.03, 31.53], [-2.94, -2.19, 31.22], [-4.32, -3.84, 30.71], [-6.78, -4.59, 29.72], [-4.91, -6.19, 29.67], [-10.6, -1.34, 29.37], [-2.12, -2.97, 29.24], [-4.62, -3.88, 28.33], [-1.48, 0.71, 28.0], [-6.52, -5.53, 27.42], [-3.34, -2.35, 27.48], [-4.1, -5.9, 27.09], [-2.09, -4.2, 27.05], [-1.43, 0.53, 25.75], [-4.16, -3.65, 25.72], [-5.52, -5.34, 25.36], [-2.44, -1.87, 25.33], [-2.17, -4.05, 24.77], [-3.56, -5.78, 24.49], [-6.1, -6.64, 23.62], [-5.61, -4.09, 23.5], [-3.39, -3.25, 23.14], [-9.46, -0.92, 22.91], [-4.05, -5.89, 22.19], [-6.23, -5.4, 21.88], [-1.98, -0.01, 20.43], [-2.82, -4.23, 21.29], [-4.99, -4.21, 20.54], [-3.55, -2.21, 20.53], [-7.55, -1.58, 31.79], [-4.96, -1.72, 31.76], [-6.27, -3.4, 31.62], [-3.07, 0.03, 31.53], [-4.26, 1.88, 31.22], [-5.64, 0.23, 30.71], [-8.1, -0.52, 29.72], [-6.23, -2.13, 29.67], [-3.97, -1.34, 29.37], [-3.45, 1.09, 29.24], [-5.95, 0.18, 28.33], [-6.78, -3.36, 28.0], [-7.84, -1.47, 27.42], [-4.66, 1.72, 27.48], [-5.43, -1.83, 27.09], [-3.42, -0.14, 27.05], [-6.77, -3.5, 25.73], [-5.48, 0.41, 25.72], [-6.84, -1.28, 25.31], [-7.77, -5.93, 25.35], [-3.47, 0.01, 24.76], [-4.89, -1.68, 24.44], [-7.49, -2.51, 23.54], [-6.91, -0.06, 23.44], [-4.67, 0.74, 23.12], [-2.71, -0.91, 22.83], [-5.42, -1.8, 22.08], [-7.56, -1.21, 21.69], [-7.23, -3.34, 21.11], [-4.05, -0.2, 21.29], [-6.1, 0.11, 20.57], [-4.03, 1.95, 20.59], [-0.93, -1.58, 31.79], [-6.28, 2.35, 31.76], [-7.6, 0.66, 31.62], [-8.37, -4.04, 31.53], [-9.57, -2.19, 31.22], [-10.94, -3.84, 30.71], [-1.48, -0.52, 29.72], [-7.56, 1.94, 29.67], [-9.27, -5.41, 29.37], [-8.75, -2.97, 29.24], [-11.25, -3.88, 28.33], [-8.11, 0.71, 28.0], [-1.22, -1.47, 27.42], [-9.96, -2.35, 27.48], [-6.75, 2.23, 27.09], [-8.72, -4.2, 27.05], [-8.08, 0.54, 25.73], [-10.77, -3.67, 25.73], [-8.15, 2.77, 25.34], [-9.08, -1.87, 25.36], [-8.8, -4.03, 24.75], [-6.22, 2.36, 24.42], [-8.77, 1.51, 23.56], [-0.23, -0.07, 23.5], [-9.96, -3.31, 23.06], [-8.12, -5.05, 22.91], [-6.57, 2.14, 22.02], [-0.76, -1.33, 21.78], [-8.7, 0.62, 21.0], [-9.2, -4.27, 21.19], [-11.31, -3.97, 20.86], [-9.42, -2.01, 20.62]], "largest_force_eV_per_A": 0.018}, "notes_on_the_results": {"warnings": ["The joined cell has rearranged, moving an atom of Si in YSi₂ by 1.8 Å, and another search could end elsewhere."]}, "run_times": ["structure search with the learned potential PET-MAD and D3 (156 atoms): 274 s on 16 vCPUs (AMD EPYC).", "r²SCAN+rVV10 relaxation of a slab in our DFT code, 3 runs (60 to 156 atoms): 58 to 230 s each on 16 vCPUs (AMD EPYC, Intel Xeon).", "r²SCAN+rVV10 single point of a slab in our DFT code, 3 runs (60 to 156 atoms): 29 to 273 s each on 16 vCPUs (AMD EPYC)."]}